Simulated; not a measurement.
{"formula": "La3O3(PO4)", "space_group": "C2/m", "property": "spin–orbit splittings at the band edges", "method": {"name": "r²SCAN with spin–orbit coupling", "program": "dft", "known_error": "In our tests on 11 semiconductors with no atom heavier than tellurium, r²SCAN's split-off energies were typically 5% under the measured ones (in Carrier and Wei, arXiv:cond-mat/0403409), while its gaps are usually too narrow, and its spin splittings have had only one test against measurement (Sakano et al., arXiv:1205.3005)."}, "notes": ["The bands, and so the gap, were made self-consistent with spin–orbit coupling, with no atom moved.", "The crystal has an inversion, which with time reversal keeps every level twofold, so no band's spins are split.", "Coordinates of k are in the reciprocal axes of the conventional cell.", "The remaining notes are on the crystal's structure and ground state.", "The gap in r²SCAN is typically 20 to 30% too narrow, by our tests."], "values": {"r²SCAN_gap_without_the_coupling_eV": 4.51, "r²SCAN_gap_with_the_coupling_eV": 4.5, "valence_top_at": "zone-boundary point k = (0, 1, 0)", "conduction_bottom_at": "Γ", "valence_spin_splitting_meV": 0, "valence_spin_splitting_coefficient_α_eV_Å": 0, "conduction_spin_splitting_meV": 0, "conduction_spin_splitting_coefficient_α_eV_Å": 0}, "structure": {"cell": {"a": 13.199, "b": 13.64, "c": 12.447, "beta": 108.94}, "sites": [["La", "4g", 0, 0.1826, 0], ["La", "8j", 0.0026, 0.1702, 0.3121], ["La", "8j", 0.1529, 0.33, 0.554], ["La", "8j", 0.1762, 0.3454, 0.2263], ["La", "8j", 0.181, 0.3452, 0.8915], ["P", "4i", 0.1655, 0, 0.2598], ["P", "4i", 0.1688, 0, 0.8813], ["P", "4i", 0.4946, 0, 0.6812], ["O", "4h", 0, 0.2178, 0.5], ["O", "4i", 0.0746, 0, 0.3148], ["O", "4i", 0.1828, 0, 0.7621], ["O", "4i", 0.2726, 0, 0.3602], ["O", "4i", 0.2819, 0, 0.9722], ["O", "4i", 0.384, 0, 0.7015], ["O", "4i", 0.4153, 0, 0.203], ["O", "8j", 0.0005, 0.4065, 0.615], ["O", "8j", 0.0007, 0.2805, 0.1631], ["O", "8j", 0.1088, 0.0932, 0.8952], ["O", "8j", 0.1556, 0.0934, 0.1874], ["O", "8j", 0.164, 0.2458, 0.7234], ["O", "8j", 0.1685, 0.27, 0.0554], ["O", "8j", 0.1719, 0.2516, 0.3871]], "relaxed_in": "r²SCAN", "starting_structure": "a calculated one from the Materials Project"}, "ground_state": {"method": "r²SCAN", "program": "dft", "energy_above_hull_meV_per_atom": 0, "magnetic_order": "none"}, "notes_on_the_results": {"notes": ["Without the coupling, neither edge is a threefold level that lies clear of the other bands, so no split-off energy is given.", "The remaining notes are on the crystal's structure and ground state.", "The crystal's relaxation began in space group Cm with 66 atoms in the primitive cell, and ended within 0.03 Å of the higher symmetry of space group C2/m."]}, "run_times": {"this_property": ["r²SCAN+SOC single point with band energies (66 atoms, 12 k-points, with a search for the band edges over many further k-points): 1.9 min on 16 vCPUs (AMD EPYC)."]}}